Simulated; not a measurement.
{"property": "capture of carriers at a defect's level", "host": "zinc-blende InP", "formula": "InP", "space_group": "F-43m", "defect": "Ti on a site of In", "symbol": "Ti_In", "level": "(+1/0)", "series": ["Capture at the levels of Ti_In in zinc-blende InP", "Capture at the (+1/0) level of Ti_In in zinc-blende InP, alone and with a neighbouring defect", "Capture at the (+1/0) level of defects on a site of In in zinc-blende InP", "Capture at the (+1/0) level of Ti on a cation's site, in several hosts"], "method": "Every value is calculated by DFT, and not measured, in our plane-wave PAW DFT code. Each is under its method's name: the screened hybrid HSE06; DD-r²SCAN, which is r²SCAN with a share of 1/ε∞ = 0.103 of unscreened exact exchange; the middle-range hybrid HISS; or plain r²SCAN, whose gap is too narrow. The cell has 216 sites, on r²SCAN's lattice, with one mean-value k-point and smooth cutoffs centred on 330 eV (HSE06 and HISS) and 360 eV (DD-r²SCAN and r²SCAN). Each charge's start came from a search of many sites, shapes and spins in r²SCAN and HSE06. HSE06 relaxed those starts. To find two states that a downhill path joins, one charge's structure is then given the other charge and relaxed. Each method relaxed both states at those spins, and followed each along the line through the minima, with closed shells kept unpolarised. Lower electronic states were searched for at both minima's structures, and not at the other points. The points take a looser SCF tolerance than the default, which moved a test's energy by under 0.2 meV. Where the carrier leaves its orbital on the defect, the difference of the two curves is extended as a straight line. Levels have Kumagai and Oba's correction (Phys. Rev. B 89, 195205), and count from that method's own band edges. The ions beyond the cell are added, as a second vibration that a point charge displaces, to the relaxation energies, Huang–Rhys factors, light, barriers and cross-sections. Cross-sections follow Alkauskas, Yan and Van de Walle (Phys. Rev. B 90, 075202), on each method's anharmonic curves. All take HSE06's electron–phonon coupling with the bands within 26 meV of the edge, uncorrected for the cell's charge, and a point charge's Sommerfeld factor at HSE06's harmonic mean mass. That analysis is by our own code. There is no spin–orbit coupling, dispersion term, vibrational entropy or narrowing of the gap by vibrations.", "lab_check": {"result": "This kind missed most of the marks that were set before it was compared with measurements. Only its levels passed. The figures are HSE06's, mostly for Si, Ge and GaN, and no gate oxide or silicon nitride was checked.", "levels": "Passed in HSE06 and DD-r²SCAN, and missed in the other two. 55 of 57 were found, and missed by 0.13 eV on average (10% of the gap), and by up to 0.67. DD-r²SCAN's missed by 0.13, HISS's by 0.18 and r²SCAN's by 0.28. Differences within a host missed by 0.14 eV, which is 90% of their mean size, though those over 0.2 eV had the right sign in 93% of pairs. The only three in oxides (Ga₂O₃ and ZnO) were all about 0.4 eV too shallow (34 to 71% of their depth). HSE06's gaps of GaN and AlN are 8% too narrow, and the other hybrids' 5 to 16% too wide. Oxides' gaps may be further off.", "relaxation_energies": "Missed. 20 were too large by 0.17 eV on average (53% of the measured mean), as an offset and not a factor, and the other hybrids' were larger still. In GaN about 0.07 eV of that comes from how the measured ones are defined. Changes within a host were good to 28%, and those over 0.1 eV had the right sign in 96% of pairs. Ten phonon energies were 37% too low, largely as they leave out the ions beyond the cell.", "light": "Missed. All 16 energies were too low, by 0.45 eV on average (17%; DD-r²SCAN's missed by 12% and HISS's by 11%) and by up to 1.3 in ZnO, though changes over 0.2 eV within a host all had the right sign. Ten widths in GaN were within 11% on average, but their order was unreliable.", "cross_sections": "Missed badly. 30 of 44 got a value. The 16 that release under three times their relaxation energy were off by a median factor of 10, and by up to 10⁵. The other 14 were off by a median factor of about 6,000, and by up to 10¹⁰ or more, nearly all too low, as were all 7 at attractive centres.", "barriers": "Missed. The cross-sections' own had a value for only 11, which missed by 0.02 eV on average, or as much as their size. Of the 16 classical barriers on the curves, 8 were under 0.1 eV, and the rest were 0.12 to 2.3 eV. So a high barrier or a small cross-section here doesn't show that the real capture is slow."}, "known_error": "A random sample, of 69 levels of 25 defects, was repeated in HSE06 in a cell about twice as large, at one k-point. In gaps over 2 eV the levels moved by 0.3% of the gap on average, the relaxation energies by 1.5% of their mean and the barriers by 5% of theirs. In narrower gaps those were 1.3%, 7% and 27%, the last mostly in a few cases. Cross-sections typically moved under twofold, but at worst by over 10⁵ (in Ge). By the later, fuller set of those repeats, about one in nine distances between the minima, and one in seven Huang–Rhys factors, moved by 10% or more. Searching 26 crossings in all coordinates changed their barriers by about 20% of their mean, and lowered 5 by over 0.1 eV. In a small cell, VASP's HSE06 repeated 172 sums of the two relaxation energies to 0.3% of their mean in the wider gaps, and to 0.5% in the narrower. In one more it ended in another electronic state, and was 55% higher. A barrier that rests on an extended curve is rough. Searching 47 defects again, with three times the random moves, found a state that was over 0.1 eV lower at 5 of their 154 stable charges (3%), all in oxides.", "definitions": "Q is the mass-weighted distance along the straight line from the higher charge's minimum (x = 0) to the lower's (x = 1). A charge's relaxation energy is its energy at the other's structure above its own minimum. Its phonon energy is from the cell's curvature along Q about that minimum, and its Huang–Rhys factor counts the phonons in its relaxation. A barrier on the curves is the least classical energy at which the two states meet, with the carrier at its band's edge. Tunnelling or a crossing off the line can make a real activation energy far lower, and a repulsive centre's field adds to it. Marcus's is (released − λ)²/4λ, for the mean relaxation energy λ, where the two are within twofold. A capture is inverted if it releases more than the final charge's relaxation energy. Light's energies are vertical ones, between the level and that band's edge. They're given where they lie in the gap and both charges keep the carrier on the defect, and don't show that it glows. A width is at half height, for a Gaussian. It takes one vibration along the line for all those in the cell, and so is narrower than they would give wherever soft and stiff ones both take part. A cross-section is for direct capture by many phonons alone, into one final structure, and is the coefficient over √(3kT/m), with the density-of-states mass. It leaves out capture through excited or hydrogen-like states, other vibrations, Auger capture and light, so a real one can be far larger. The carrier is taken to be in its band, though many oxides trap holes by themselves. A host's atom between the sites, with an empty site beside it, has sometimes just swung aside by about 1 Å, with its bonds whole. A small v is a vacancy.", "notes_with_values_in_HSE06_unless_they_name_another_method": ["Some of these results are doubtful; see the notes after them."], "band_gap_eV": {"HSE06": 1.35, "DD-r²SCAN": 1.48, "HISS": 1.73, "r²SCAN": 1.03}, "level_above_valence_band_eV": {"HSE06": 0.59, "DD-r²SCAN": 0.73, "HISS": 0.37, "r²SCAN": 0.66}, "distance_between_the_minima_u½Å": {"HSE06": 1.5, "DD-r²SCAN": 1.46, "HISS": 1.61, "r²SCAN": 1.35}, "longest_move_of_an_atom_Å": {"HSE06": 0.07, "DD-r²SCAN": 0.06, "HISS": 0.08, "r²SCAN": 0.05}, "part_of_each_relaxation_energy_from_ions_beyond_the_cell_eV": 0.03, "states": [{"charge": 1, "net_spin_μB": 0, "structure_in_HSE06": "One Ti lies on a 4-fold site of In, with 4 P at 2.41 Å.", "relaxation_energy_eV": {"HSE06": 0.2, "DD-r²SCAN": 0.18, "HISS": 0.25, "r²SCAN": 0.14}, "phonon_energy_meV": {"HSE06": 25, "DD-r²SCAN": 25, "HISS": 27, "r²SCAN": 23}, "Huang_Rhys_factor": {"HSE06": 7.4, "DD-r²SCAN": 6.9, "HISS": 8.8, "r²SCAN": 5.7}}, {"charge": 0, "net_spin_μB": 1, "structure_in_HSE06": "One Ti lies on a 4-fold site of In, with 4 P at 2.47 to 2.48 Å.", "relaxation_energy_eV": {"HSE06": 0.2, "DD-r²SCAN": 0.18, "HISS": 0.25, "r²SCAN": 0.14}, "phonon_energy_meV": {"HSE06": 25, "DD-r²SCAN": 24, "HISS": 27, "r²SCAN": 23}, "Huang_Rhys_factor": {"HSE06": 7.4, "DD-r²SCAN": 6.9, "HISS": 9.0, "r²SCAN": 5.6}}], "electron_capture": {"reaction": "Ti_In(+1) + e⁻ → Ti_In(0)", "centre": "attractive", "energy_released_eV": {"HSE06": 0.76, "DD-r²SCAN": 0.75, "HISS": 1.36, "r²SCAN": 0.37}, "barrier_on_the_curves_eV": {"HSE06": 0.45, "DD-r²SCAN": 0.53, "HISS": 1.43, "r²SCAN": 0.1}, "Marcus's_barrier_eV": {"HSE06": 0.4, "DD-r²SCAN": 0.45, "HISS": 1.22, "r²SCAN": 0.09}, "emitted_light_eV": {"HSE06": 0.56, "DD-r²SCAN": 0.57, "HISS": 1.11, "r²SCAN": 0.23}, "its_width_at_0_K_eV": {"HSE06": 0.17, "DD-r²SCAN": 0.16, "HISS": 0.2, "r²SCAN": 0.14}, "absorbed_light_that_frees_the_carrier_eV": {"HSE06": 0.96, "DD-r²SCAN": 0.94, "HISS": 1.61, "r²SCAN": 0.52}, "doubts_on_the_cross_section": "In HSE06 the capture releases over three times its relaxation energy, where one vibration gives far too little, and other routes usually take over. The coupling along the line is very weak, as it is where symmetry forbids it, so other vibrations, or a band just past the edge, may carry the capture. The coupling is that of one of several orbitals of nearly the same energy, so the carrier's own may differ. With the coupling at Ti_In(+1) instead, HSE06 gives 8.2e-22 cm². An attractive centre often captures much faster through its hydrogen-like states.", "direct_multiphonon_cross_section_at_300_K_cm²": {"HSE06": "under 1e-24", "DD-r²SCAN": "under 1e-24", "HISS": "under 1e-24", "r²SCAN": 2.7e-23}, "in_HSE06": {"coupling_eV_per_u½Å": 0.0, "coupling_taken_at": "Ti_In(0)", "Sommerfeld_factor_at_300_K": 3.8}}, "hole_capture": {"reaction": "Ti_In(0) + h⁺ → Ti_In(+1)", "centre": "neutral", "energy_released_eV": {"HSE06": 0.59, "DD-r²SCAN": 0.73, "HISS": 0.37, "r²SCAN": 0.66}, "barrier_on_the_curves_eV": {"HSE06": 0.2, "DD-r²SCAN": 0.42, "HISS": 0.02, "r²SCAN": 0.47}, "Marcus's_barrier_eV": {"HSE06": 0.19, "DD-r²SCAN": 0.41, "HISS": 0.01, "r²SCAN": 0.46}, "emitted_light_eV": {"HSE06": 0.39, "DD-r²SCAN": 0.54, "HISS": 0.12, "r²SCAN": 0.51}, "its_width_at_0_K_eV": {"HSE06": 0.17, "DD-r²SCAN": 0.17, "r²SCAN": 0.15}, "absorbed_light_that_frees_the_carrier_eV": {"HSE06": 0.79, "DD-r²SCAN": 0.91, "HISS": 0.62, "r²SCAN": 0.8}, "doubts_on_the_cross_section": "The coupling is that of one of several orbitals of nearly the same energy, so the carrier's own may differ. With the coupling at Ti_In(0) instead, HSE06 gives 6.2e-17 cm².", "direct_multiphonon_cross_section_at_300_K_cm²": {"HSE06": 2.8e-21, "DD-r²SCAN": 1.6e-23, "HISS": 2.7e-19, "r²SCAN": 7.6e-24}, "its_range_among_the_hybrids_in_decades": 4.2, "in_HSE06": {"coupling_eV_per_u½Å": 0.0001, "coupling_taken_at": "Ti_In(+1)", "Sommerfeld_factor_at_300_K": 1.0, "coefficient_at_300_K_cm³_per_s": 4e-14, "cross_section_cm²": {"150 K": 4.9e-22, "450 K": 8.9e-21}, "its_activation_energy_near_300_K_eV": 0.08}}, "agreement_between_methods": {"the_level_lies": {"in the gap's lower half": "HSE06, DD-r²SCAN and HISS", "in the gap's upper half": "r²SCAN"}, "the_lower_barrier_on_the_curves_is": {"the hole's": "HSE06, DD-r²SCAN and HISS", "the electron's": "r²SCAN"}, "the_electron's_capture_is": {"inverted": "HSE06, DD-r²SCAN, HISS and r²SCAN"}, "the_hole's_capture_is": {"inverted": "HSE06, DD-r²SCAN, HISS and r²SCAN"}, "range_of_λ_among_the_hybrids_as_percent_of_its_mean": 33}, "atoms_in_HSE06": {"orbital_that_takes_the_carrier": "By Löwdin's projections at x = 0.5 and one k-point, which can make like atoms differ, it has 82% on Ti1 (mostly d), and 1% on the half of the atoms that is furthest from the defect.", "bonds_and_near_distances_that_change_most_Å_from_+1_to_0": ["P1–Ti1 2.412 → 2.476", "P2–Ti1 2.412 → 2.475", "P4–Ti1 2.413 → 2.475", "P3–Ti1 2.413 → 2.475", "In2–P1 2.614 → 2.565", "In1–P1 2.614 → 2.565"], "columns": "atom | place at x = 0, in Å from the defect's middle | move to x = 1, in Å | moments at x = 0 and 1, in μB | Bader charges likewise", "nearest_atoms": ["Ti1 | 0.00 0.00 0.00 | 0.00 0.00 0.00 | 0.00 0.91 | 1.68 1.58", "P1 | -1.39 1.39 -1.39 | -0.03 0.06 -0.03 | 0.00 0.01 | -1.12 -1.14", "P2 | -1.40 -1.39 1.39 | -0.03 -0.06 0.03 | 0.00 0.01 | -1.12 -1.13", "P3 | 1.39 1.40 1.39 | 0.03 0.06 0.03 | 0.00 0.01 | -1.12 -1.13", "P4 | 1.39 -1.39 -1.40 | 0.03 -0.05 -0.03 | 0.00 0.01 | -1.12 -1.13", "In1 | -2.95 2.95 0.02 | 0.00 0.00 -0.03 | 0.00 0.01 | 0.99 0.98", "In2 | 0.02 2.95 -2.95 | -0.03 0.00 0.00 | 0.00 0.01 | 0.99 0.98"]}, "curves_in_HSE06": {"columns": "x | Q in u½Å | the cell's energy in eV above its own minimum, of Ti_In(+1) | of Ti_In(0). Brackets mark a point that the curve leaves out, as one charge's electrons are changing their state there or before it, and a dash one that wasn't obtained.", "points": ["-3.71 | -5.58 | 2.612 | 3.823", "-2.76 | -4.15 | 1.410 | 2.415", "-1.83 | -2.75 | 0.608 | 1.364", "-0.90 | -1.35 | 0.144 | 0.612", "0.00 | 0.00 | 0.000 | 0.169", "0.25 | 0.38 | 0.011 | 0.095", "0.50 | 0.75 | 0.044 | 0.042", "0.75 | 1.13 | 0.097 | 0.011", "1.00 | 1.50 | 0.172 | 0.000", "1.91 | 2.87 | 0.619 | 0.140", "2.89 | 4.34 | 1.392 | 0.600", "3.88 | 5.84 | 2.484 | 1.401", "4.92 | 7.40 | 3.953 | 2.602"]}, "host_crystal": {"primitive_cell_Å": ["2.9534 -2.9534 0.0000", "-2.9534 0.0000 -2.9533", "2.9534 2.9534 0.0000"], "supercell_matrix": [[-3, -6, -3], [-3, 0, 3], [-3, 0, -3]], "nearest_image_Å": 17.7, "means_over_directions_in_r²SCAN": {"optical_permittivity": 9.74, "static_permittivity": 12.7, "mean_longitudinal_optical_phonon_meV": 42}, "masses_of_one_band_and_valley_in_HSE06": {"electron": {"density_of_states": 0.081, "harmonic_mean": 0.081}, "hole": {"density_of_states": 0.68, "harmonic_mean": 0.17}}}, "notes_on_the_results": {"notes_with_values_in_HSE06_unless_they_name_another_method": ["In this host bonds that should be equal can come out slightly unequal. "]}, "run_times": ["HSE06 relaxation and search for lower electronic states in our DFT code, 3 runs (216 atoms): 34 to 106 s each on one H100.", "HSE06 in our DFT code: both charges' relaxations, the points of both curves, and the searches for lower electronic states (216 atoms): 448 s on one H100.", "HSE06 relaxation of the perfect supercell, and band edges in the primitive cell, in our DFT code (216 atoms): 14 s on one H100.", "HSE06 electron–phonon couplings with the band edges in our DFT code (216 atoms): 301 s on one H100.", "DD-r²SCAN in our DFT code: both charges' relaxations, the points of both curves, and the searches for lower electronic states (216 atoms): 512 s on one H100.", "DD-r²SCAN relaxation of the perfect supercell, and band edges in the primitive cell, in our DFT code (216 atoms): 21 s on one H200.", "HISS in our DFT code: both charges' relaxations, the points of both curves, and the searches for lower electronic states (216 atoms): 542 s on one H100.", "HISS relaxation of the perfect supercell, and band edges in the primitive cell, in our DFT code (216 atoms): 26 s on one H100.", "r²SCAN in our DFT code: both charges' relaxations, the points of both curves, and the searches for lower electronic states (216 atoms): 3,762 s on 32 vCPUs (AMD EPYC 9755).", "r²SCAN relaxation of the perfect supercell, and band edges in the primitive cell, in our DFT code (216 atoms): 27 s on 32 vCPUs (AMD EPYC)."]}